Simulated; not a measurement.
{"fragment": "BO", "formula": "BO", "face": "Ru(0001)", "about": "Part of a network of reactions for the thermal atomic layer deposition of Ru on itself. The slab was cut from the crystal at rev-vdW-DF2's lattice (a = 2.711, c = 4.276 Å), and is 6.4 Å thick, with its lowest 50% of atoms held. In rev-vdW-DF2's tests of this slab with Cl, CO and an adatom, a finer k-mesh than the energies' moved an energy of adsorption by up to 0.01 eV (0.5%), a wider cell (where the site was the same) by 0.01 eV (0.6%), and more held layers by 0.07 eV (3.3%), where the percentages are of those energies' mean size.", "method": "Plane-wave PAW DFT. rev-vdW-DF2 made the structures and vibrations, from starts that learned potentials proposed, and r²SCAN+rVV10, optB88-vdW and RPBE are single points on those structures. optB88-vdW is close kin to rev-vdW-DF2, so their agreement shows little, and RPBE has no dispersion, so it binds large fragments too weakly. A star marks what is adsorbed. Each fragment is alone in its cell on a clean face, where a film that grows is crowded and rough. Energies are electronic, with no zero-point energy unless they say so. The slab is Ru64, with its lowest 32 atoms held, in a cell of 1.02 nm² by 22.5 Å, with a dipole correction. Its k-mesh is 2×2 shifted for structures and 3×3 shifted for energies, which are extrapolated from a Gaussian smearing of 0.2 eV. Each energy had a search for lower electronic states. rev-vdW-DF2's also tested for a magnet, and the other methods have spin only where it found one. Free molecules and solids were relaxed in rev-vdW-DF2 too, in cells and meshes of their own, and each method has one cutoff for them and the slab. Atoms count as bonded within 1.22 times the sum of their covalent radii plus 0.1 Å, and hollows of different stacking aren't told apart. Wavenumbers are with the slab held still, so by the reduced mass the stretch of a bond to one of its atoms is too low, by up to about half where that atom is much the lighter.", "search": "The learned potential PET-MAD relaxed 40 starts, which were made by docking it at random sites. It then tried 16 changes to the lowest. Another learned potential relaxed 48 more starts. DFT relaxed 5 of the proposed structures.", "known_errors": ["Against 9 binding energies of H, O and small molecules on Ru, Rh and Ir, derived from measurements, the mean absolute error was 0.33 eV (29% of the mean size) in rev-vdW-DF2, 0.49 (43%) in r²SCAN+rVV10, 0.33 (29%) in optB88-vdW and 0.29 (25%) in RPBE. In rev-vdW-DF2, all of them were too strong. RPBE's error is mostly that of NH₃ and two alkanes, which it binds too weakly or not at all. In rev-vdW-DF2, 7 differences between them of over 0.2 eV (0.61 on average) were 25% off, and 100% had the right sign. So rev-vdW-DF2 missed our pass mark (0.2 eV and 25%, with differences under 50% off and 85% right in sign). Trends between faces are barely tested. No measured case had a halogen, a precursor or a large ligand, or was on Mo or a compound.", "No measured case had B, Si, P, a bare cluster or a C–C scission, and the error in an energy of formation grows with each atom.", "A random 75 early fragments were searched again, about three times as hard and from another seed. In rev-vdW-DF2 that found a state over 0.1 eV lower (3% of a mean formation energy) in 6 of them, by at most 0.8 eV. The larger ones among them had had about 50 to 65 starts on PET-MAD, where later ones have 112."], "formation_energy_eV": {"reaction": "BH3(g) + H2O(g) → BO* + 2.5 H2(g)", "rev-vdW-DF2": -2.18, "r²SCAN+rVV10": -2.27, "optB88-vdW": -2.15, "RPBE": -1.65, "range": "0.62 eV, 30% of their mean size (0.12 eV without RPBE)", "signs": "agree"}, "in_rev-vdW-DF2": {"bonded": "B to 3 Ru; O to 1 Ru", "bonds_to_the_slab_Å": {"B1–Ru(s)": [2.04, 2.26, 2.46], "O2–Ru(s)": [2.31]}, "own_bonds_Å": {"B1–O2": 1.27}, "bader_charge_e": -0.38, "bader_charges_e": {"B1": 0.97, "O2": -1.34}, "work_function_eV": {"clean": 5.3, "with_it": 5.57}, "d_band_centre_of_the_bonded_atoms_when_clean_eV": -1.46, "largest_move_of_a_slab_atom_Å": 0.07, "wavenumbers_cm-1": "76 154 189 303 461 1515", "poses_and_their_eV_above_it_on_the_structures_mesh": [["B to 3 Ru; O to 1 Ru", 0.0], ["B to 3 Ru; O to 1 Ru", 0.02], ["B to 3 Ru", 0.03]], "structure_Å": "B1 0.00 0.00 1.58; O2 -0.53 -0.96 2.22; Ru(s) -1.21 -1.12 0.02; Ru(s) 1.59 -1.07 0.02; Ru(s) 0.21 1.33 0.05"}, "run_times": ["a search for a fragment's poses with the learned potential PET-MAD (66 atoms): 116 s on 16 vCPUs (Intel Xeon).", "relaxations with a learned potential, and not DFT (66 atoms): 8 s on one shared H100.", "rev-vdW-DF2 relaxation of a slab, 6 runs (64 to 66 atoms): 29 to 101 s each on 16 vCPUs (AMD EPYC).", "rev-vdW-DF2 single point on a slab, with a search for lower electronic states, 3 runs (64 to 66 atoms): 16 to 498 s each on 16 vCPUs (AMD EPYC).", "r²SCAN+rVV10 single point on a slab, with a search for lower electronic states, 2 runs (64 to 66 atoms): 130 to 147 s each on 16 vCPUs (AMD EPYC).", "optB88-vdW single point on a slab, with a search for lower electronic states, 2 runs (64 to 66 atoms): 32 to 114 s each on 16 vCPUs (AMD EPYC, Intel Xeon).", "RPBE single point on a slab, with a search for lower electronic states, 2 runs (64 to 66 atoms): 24 to 47 s each on 16 vCPUs (AMD EPYC).", "rev-vdW-DF2 force constants of an adsorbate by finite differences in the DFT code (66 atoms): 137 s on 16 vCPUs (AMD EPYC)."]}